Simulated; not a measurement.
{"formula": "Cs2LiMoF6", "space_group": "Fm-3m", "property": "Bader charges", "method": {"name": "r²SCAN+U (U = 2.7 eV on Mo), with Bader's analysis of the density", "program": "our DFT code", "known_error": "In our tests on over 100 crystals, our DFT code's and VASP's mean charges of an element differed by 0.01 e in the median, and by about 0.3 e at most, in perchlorates, where our DFT code's match a calculation with all the electrons."}, "notes": ["A Bader charge is not an oxidation state: in a salt it's usually smaller, and in an alloy it also counts how the atoms share the space.", "Our own script averages the atoms' charges, and gives any maximum of the density on a bond between two like atoms of a non-metal or metalloid to those atoms.", "The remaining notes are on the crystal's structure and ground state.", "The gap in r²SCAN+U may be too narrow, but a U on Mo or W can also open a gap in a crystal that is really a metal.", "r²SCAN+U can choose the wrong magnetic order, or give one to a crystal that really has none."], "caution": "The crystal's structure or ground state is in some doubt; see the notes after the results.", "structure": {"cell": {"a": 8.653}, "sites": [["Cs", "8c", 0.25, 0.25, 0.25], ["Li", "4a", 0, 0, 0], ["Mo", "4b", 0.5, 0.5, 0.5], ["F", "24e", 0.2588, 0, 0]], "relaxed_in": "r²SCAN+U (U = 2.7 eV on Mo)", "starting_structure": "a calculated one from the Alexandria database"}, "values": {"mean_charges_e": {"Cs": 0.91, "Li": 0.94, "Mo": 2.14, "F": -0.82}, "mean_basin_volumes_Å3": {"Cs": 29.3, "Li": 3.8, "Mo": 12.3, "F": 14.5}}, "ground_state": {"method": "r²SCAN+U", "program": "our DFT code", "energy_above_hull_meV_per_atom": 3, "magnetic_order": "antiferromagnetic", "kind_of_order_is_decided_in_this_method": false}, "notes_on_the_results": {"notes": ["The remaining notes are on the crystal's structure and ground state.", "The magnetic order is undecided, since the lowest states are too close to rank with confidence."]}, "run_times": {"this_property": ["Our DFT code, r²SCAN+U single point with Bader charges (20 atoms, 108 k-points, spin-polarised): 46 s on 4 vCPUs (Intel Xeon)."]}}